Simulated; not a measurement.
{"material": "amorphous Si₄O₅N₂", "defect": "O in place of N", "method": "These results are calculated by density functional theory, in the hybrid HSE06 unless a key names another functional. The film is modelled by 6 periodic cells, with no surface, which were chosen from 32 for a low energy, a wide gap and few dangling bonds. First learned NEP potentials quenched them from the melt at about 4 K/ps and a chosen density, with springs against gas molecules, and the learned PET-MAD-S 1.6 annealed those. r²SCAN then aged each by keeping whichever of over 100 local disturbances lowered it, and r²SCAN+rVV10 relaxed it to zero stress. Plain r²SCAN then relaxed its atoms once more. Each site is a random N atom of a cell. The film only relaxes about the defect, and isn't melted or annealed with it, so an impurity that was there during growth may be bonded otherwise. Our plane-wave PAW DFT code relaxed each charge at fixed volume and spin, first in r²SCAN (500 eV) from distorted starts and from the neighbouring charges' structures, and then in HSE06 (450 eV) from the best of those, at the k-point (¼, ¼, ¼), with Γ too for the band edges. Spin–orbit coupling and zero-point motion are left out. Charged cells have Kumagai and Oba's correction, and vertical levels that of Gake et al., both in our own code, with the film's dielectric constants from perturbation theory in r²SCAN, at Γ in one to three of its cells.", "known_error": "In our tests, mostly on vacancies, H and main-group guests in oxides and nitrides, a site's thermodynamic level in HSE06 moved by 0.05 eV in VASP at the same structures (root mean square), by 0.2 in a cell four times as large, and by 0.2 with 60% more starts, which moved a mean of six sites by 0.1. Most hardly moved, and a few by 1 eV or more. Those starts moved HSE06's vertical levels by 0.4 eV, and formation energies in both HSE06 and r²SCAN by 0.2, apart from two sites in Si₃N₄. Where we compared them, HSE06's gaps of such cells lay from about 1.5 eV under measured ones (SiO₂ and AlN) to about 1 over (Nb₂O₅), so whether a level near an edge is in a real film's gap isn't settled.", "check_against_measurements": "We found no measured level of an identified defect in an amorphous nitride. In HSE06, eleven vertical levels in amorphous oxides were 0.9 eV from measured absorption, photoemission and detrapping energies (root mean square), which misses our bar of 0.6, though an absorption also has the attraction that these leave out. The error in a change was 1.2 eV, against 2.1 for predicting none. HSE06's thermodynamic levels in two silicate glasses failed against redox potentials in melts: under 80% of pairs were in order, and changes were worse than predicting none. A melt compensates each charge and these cells don't, and the errors follow the defect's charge, by about 1 eV for each unit.", "warnings": ["Some of these results are doubtful; see the notes after them."], "definitions": "A level is the Fermi level at which two relaxed charges are equal in energy, whatever barrier lies between them. A vertical level keeps the atoms of its first charge, and has no attraction between electron and hole. Each method's edges are its own highest filled and lowest empty levels of the same cell with nothing added. They can be tail states, and they and the film's own traps can lie on the miscoordinated atoms that a fast quench leaves. U is the level at which a charge gains an electron less that at which it loses one. It is given only at sites where every carrier is on or beside the defect, so its mean needn't be the difference of the mean levels. A carrier counts as spread if under about half of it lies in a sphere of 15 atoms' volume. So small a cell can't hold a shallow, hydrogen-like state. A state with no unpaired electron is spin-restricted. Each method has its own state of each charge, which is the lowest that it found, except that one with a spread carrier has to be 0.7 eV lower to count, and one with a carrier trapped elsewhere 0.5 eV. Charges that weren't tried can be lower, as the film itself can trap further carriers. A bond is any contact within 0.45 Å of the covalent radii's sum that no third atom bridges at over 80°. Formation energies have the Fermi level at the method's own valence edge, and exchange atoms with O₂ molecules and N₂ molecules. They leave out what the glass itself gained, where undoing the defect shows a gain. An atom's spin or share is that in its Voronoi cell.", "charges_tried": ["+1", "0", "−1"], "site": "2 of 6", "place_angstrom": [10.86, 7.43, 2.22], "bonds_of_the_N_that_was_there_in_r2scan": "Si at 1.70, Si at 1.72, Si at 1.79 Å", "the_host_cells_atoms_by_number_of_bonds_in_r2scan": {"N": {"3": 20}, "O": {"2": 50}, "Si": {"4": 40}}, "structure_before_relaxing_made_from_the_r2scan_host": {"lattice_angstrom": [[11.634, -0.256, 0.171], [-0.246, 10.845, -0.217], [0.17, -0.221, 11.274]], "positions_angstrom": {"N1": [8.32, 10.47, 7.7], "N2": [6.98, 2.44, 10.48], "N3": [9.08, 9.71, 2.35], "N4": [3.96, 1.21, 9.97], "N5": [8.33, 8.08, 0.65], "N6": [2.62, 1.89, 1.25], "N7": [1.81, 10.09, 5.14], "N8": [1.41, 1.36, 3.61], "N9": [5.89, -0.08, 9.21], "N10": [10.74, 10.32, 4.77], "N11": [5.42, 3.19, 5.36], "N12": [10.48, 3.26, 8.0], "N13": [1.07, 9.55, 2.85], "N14": [8.21, -0.28, 4.99], "N15": [11.22, 9.08, 0.45], "N16": [5.6, 4.95, 9.58], "N17": [10.18, 1.37, 3.58], "N18": [5.34, 3.08, 8.09], "N19": [-0.11, 7.8, 4.72], "O20": [5.24, 10.31, 4.9], "O21": [11.15, 0.43, 7.83], "O22": [4.52, 2.61, 2.85], "O23": [7.87, 3.74, 8.15], "O24": [1.38, 0.36, 10.49], "O25": [5.9, 7.86, 4.61], "O26": [11.75, 2.07, 5.91], "O27": [9.12, 4.36, 5.88], "O28": [1.71, 5.86, 5.17], "O29": [5.25, 1.02, 0.85], "O30": [6.88, 5.55, 5.53], "O31": [10.81, 0.75, 0.96], "O32": [8.95, 2.41, 1.3], "O33": [11.31, 6.09, 7.1], "O34": [4.63, 5.37, 6.89], "O35": [10.32, 8.5, 7.99], "O36": [0.43, 4.8, 9.52], "O37": [9.09, 1.88, 6.39], "O38": [10.16, 10.27, 9.82], "O39": [7.41, 8.49, 9.22], "O40": [11.44, 5.17, 3.67], "O41": [3.54, 6.33, 0.11], "O42": [1.93, 2.99, 10.53], "O43": [6.6, 1.35, 3.65], "O44": [4.68, 5.6, 4.21], "O45": [3.8, 8.44, 5.98], "O46": [1.3, 2.67, 8.06], "O47": [5.39, 4.92, 1.01], "O48": [9.62, 3.59, 10.44], "O49": [6.78, 3.88, 3.09], "O50": [9.83, 5.87, 9.06], "O51": [6.67, 6.44, 2.63], "O52": [2.02, 3.88, 3.31], "O53": [6.73, 1.18, 6.71], "O54": [2.93, 9.96, 7.92], "O55": [6.09, 7.11, 11.06], "O56": [4.26, 7.54, 2.4], "O57": [2.06, 6.27, 2.49], "O58": [3.76, 0.11, 2.95], "O59": [8.78, 6.82, 6.79], "O60": [7.9, 4.72, 0.89], "O61": [6.95, 9.66, 11.48], "O62": [6.14, 9.01, 7.02], "O63": [4.24, 1.04, 7.07], "O64": [9.13, 6.36, 4.19], "O65": [6.45, 9.67, 2.68], "O66": [0.09, 3.08, 1.82], "O67": [2.95, 4.62, 8.71], "O68": [2.01, 8.18, 0.84], "O69": [1.51, 8.06, 6.86], "Si70": [2.51, 9.27, 6.49], "Si71": [5.29, 8.89, 5.67], "Si72": [1.54, 2.6, 2.43], "Si73": [11.56, 1.11, 4.63], "Si74": [6.72, -0.16, 4.16], "Si75": [0.34, 9.4, 4.43], "Si76": [10.49, 4.37, 9.31], "Si77": [3.0, 7.06, 1.46], "Si78": [7.26, 8.17, 10.78], "Si79": [9.61, -0.23, 3.99], "Si80": [10.37, 1.9, 1.97], "Si81": [0.77, 6.97, 5.93], "Si82": [4.51, 4.57, 8.3], "Si83": [0.61, 8.67, 1.5], "Si84": [8.27, 3.31, 0.14], "Si85": [5.83, 2.75, 3.75], "Si86": [5.39, 4.93, 5.53], "Si87": [6.72, 4.99, 1.93], "Si88": [8.46, 5.8, 5.57], "Si89": [2.5, 1.51, 10.84], "Si90": [2.34, -0.09, 3.72], "Si91": [1.65, 3.8, 9.18], "Si92": [5.25, 5.72, 11.05], "Si93": [8.2, 0.55, 6.51], "Si94": [1.43, 5.33, 3.64], "Si95": [11.58, -0.48, 11.16], "Si96": [4.25, 0.28, 8.54], "Si97": [6.59, 3.53, 9.15], "Si98": [11.54, 2.0, 7.51], "Si99": [5.68, 1.1, 10.53], "Si100": [7.59, 9.44, 1.58], "Si101": [9.94, 10.1, 8.23], "Si102": [10.06, 6.89, 7.78], "Si103": [6.86, 9.72, 8.29], "Si104": [9.06, 3.33, 7.1], "Si105": [5.33, 6.9, 3.45], "Si106": [5.42, 2.12, 6.72], "Si107": [4.08, 1.36, 1.93], "Si108": [10.67, 6.61, 3.7], "Si109": [9.84, 8.48, 1.32], "O110": [10.86, 7.43, 2.22]}}, "gap_in_hse06_ev": 5.33, "gap_in_r2scan_ev": 4.35, "levels": [{"charges": "+1/0", "above_valence_edge_in_hse06_ev": 3.37, "below_conduction_edge_in_hse06_ev": 1.95, "above_valence_edge_in_r2scan_ev": 2.64, "notes_on_hse06": ["Here the spin changes on the atoms beside the O, and hardly on the O itself."]}, {"charges": "0/−1", "above_valence_edge_in_hse06_ev": 3.79, "below_conduction_edge_in_hse06_ev": 1.53, "above_valence_edge_in_r2scan_ev": 3.15, "notes_on_hse06": ["Here a carrier lies mainly on the film's atoms beyond the defect's first neighbours at charge −1, in a trap that the film has anyway or that the defect made."]}], "vertical_levels": [{"from_charge": "0", "to_charge": "+1", "above_valence_edge_in_hse06_ev": 1.37, "below_conduction_edge_in_hse06_ev": 3.95}, {"from_charge": "0", "to_charge": "−1", "above_valence_edge_in_hse06_ev": 6.05, "below_conduction_edge_in_hse06_ev": -0.73, "notes_on_hse06": ["Here it lies within the conduction band."]}], "states_in_hse06": [{"charge": "+1", "unpaired_electrons": 0, "lowest_of_the_charges_tried_at_fermi_levels": "below 3.37 eV", "formation_energy_in_hse06_ev": -3.82, "formation_energy_in_r2scan_ev": -3.16, "correction_included_in_hse06_ev": 0.36, "bonds_of_the_added_O": "Si at 1.72, Si at 1.73, Si at 1.95 Å", "unpaired_electrons_tried_in_either_method": [0], "starts": {"HSE06": 1, "r²SCAN": 8}, "largest_force_ev_per_angstrom": 0.008, "relaxed_positions_of_atoms_that_moved_over_0.15_angstrom": {"Si83": [0.72, 8.78, 1.46]}}, {"charge": "0", "unpaired_electrons": 1, "carriers": "on or beside the defect", "lowest_of_the_charges_tried_at_fermi_levels": "above 3.37 eV and below 3.79 eV", "formation_energy_in_hse06_ev": -0.45, "formation_energy_in_r2scan_ev": -0.52, "bonds_of_the_added_O": "Si at 1.60, Si at 1.61 Å", "atoms_with_most_spin": [{"atom": "Si83", "spin": 0.61, "from_the_added_atom_angstrom": 2.7, "bonds": "O at 1.65, N at 1.70, N at 1.76 Å"}], "other_minima": [{"uncorrected_energy_over_this_in_hse06_ev": -0.4, "unpaired_electrons": 1, "carriers": "some trapped elsewhere in the film"}], "unpaired_electrons_tried_in_either_method": [1], "starts": {"HSE06": 2, "r²SCAN": 13}, "largest_force_ev_per_angstrom": 0.013, "relaxed_positions_of_atoms_that_moved_over_0.15_angstrom": {"O24": [1.44, 0.21, 10.52], "O28": [1.65, 5.93, 5.04], "O30": [6.83, 5.52, 5.69], "O40": [11.43, 5.31, 3.46], "O42": [1.83, 2.86, 10.51], "O52": [2.0, 4.01, 3.15], "O56": [4.43, 7.56, 2.41], "O57": [2.15, 6.44, 2.42], "O59": [8.72, 6.78, 6.93], "O64": [9.07, 6.29, 4.35], "O68": [2.45, 8.55, 0.83], "Si77": [3.17, 7.21, 1.44], "Si83": [0.9, 8.67, 1.38], "Si88": [8.4, 5.76, 5.72], "Si94": [1.42, 5.47, 3.48], "Si108": [10.52, 6.62, 3.74], "O110": [10.24, 7.36, 2.35]}}, {"charge": "−1", "unpaired_electrons": 0, "carriers": "some trapped elsewhere in the film", "lowest_of_the_charges_tried_at_fermi_levels": "above 3.79 eV", "formation_energy_in_hse06_ev": 3.34, "formation_energy_in_r2scan_ev": 2.62, "correction_included_in_hse06_ev": 0.45, "bonds_of_the_added_O": "Si at 1.60, Si at 1.62 Å", "trapped_pairs": [{"what": "a pair of electrons", "mainly_on": [{"atom": "Si83", "share": 0.51, "from_the_added_atom_angstrom": 3.5, "bonds": "O at 1.66, N at 1.78, N at 1.85 Å"}]}], "other_minima": [{"uncorrected_energy_over_this_in_hse06_ev": 0.64, "unpaired_electrons": 0, "carriers": "on or beside the defect"}], "unpaired_electrons_tried_in_either_method": [0, 2], "starts": {"HSE06": 4, "r²SCAN": 31}, "largest_force_ev_per_angstrom": 0.046, "relaxed_positions_of_atoms_that_moved_over_0.15_angstrom": {"N6": [2.64, 2.04, 1.24], "O24": [1.22, 0.58, 10.28], "O57": [1.99, 6.37, 2.38], "O68": [2.28, 8.34, 0.72], "Si75": [0.38, 9.42, 4.28], "Si83": [1.35, 9.69, 1.01], "Si94": [1.38, 5.44, 3.54], "O110": [10.46, 7.31, 2.27]}}], "notes_on_the_results": {"warnings": ["HSE06 often shares a hole between two O in silica, as at five of our six sites of Al there, where spin resonance finds it on one.", "In Si₃N₄, in both HSE06 and r²SCAN, a longer search lowered a few sites of defects in place of N by 2 eV or more, as the network rebonded about them, so these formation energies are the least settled."]}}